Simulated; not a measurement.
{"formula": "Sr3Al2As4", "space_group": "C2/c", "property": "vacancy", "of": {"defect": "Al vacancy", "charge": 0}, "method": {"name": "r²SCAN+rVV10 supercell, relaxed in a fixed cell", "program": "dft", "known_error": "In 25 pure metals the vacancy's energy was 0.3 eV from the measured one on average and up to 1.1 eV off, and five vacancies other than O's in compounds with a gap were 0.2 to 1.1 eV too low; no alloy or metallic compound was checked, and of magnetic compounds only two oxides, whose O vacancies were 0.3 and 0.9 eV too high."}, "notes": ["It is in a supercell of 72 atoms that repeats every 12.5 Å.", "In the compound the chemical potential of Al is at most its element's, and wherever it is lower, the vacancy costs less by as much.", "Only the neutral defect was calculated, though in a crystal with a gap a charged one may cost less.", "The remaining notes are on the crystal's structure and ground state.", "The gap in r²SCAN+rVV10 is typically 20 to 30% too narrow, by our tests."], "structure": {"cell": {"a": 13.5, "b": 10.442, "c": 6.806, "beta": 90.48}, "sites": [["Sr", "4e", 0, 0.0982, 0.25], ["Sr", "8f", 0.1221, 0.3704, 0.5381], ["Al", "8f", 0.205, 0.1234, 0.9189], ["As", "8f", 0.116, 0.3245, 0.0245], ["As", "8f", 0.159, 0.0822, 0.5741]], "relaxed_in": "r²SCAN+rVV10", "starting_structure": "a calculated one from the Materials Project"}, "values": {"formation_energy_with_its_atom_put_in_its_element_eV": 3.73, "the_same_with_no_atom_moved_eV": 4.22, "element_as": "fcc Al (space group Fm-3m)", "change_of_net_moment_muB": 1.0}, "ground_state": {"method": "r²SCAN+rVV10", "program": "dft", "energy_above_hull_meV_per_atom": 0, "magnetic_order": "none"}, "notes_on_the_results": {"notes": ["Relaxing moves the nearest atoms: 4 As by between 0.87 Å inwards and 0.40 Å outwards. The distances that shorten by 0.4 Å or more, to under 3.6 Å, are 1 As–As from 3.81 to 2.62 Å, 1 As–Sr from 4.52 to 3.54 Å and 1 As–As from 4.18 to 3.47 Å.", "The crystal's gap in r²SCAN+rVV10 is 1.48 eV, and the vacancy leaves 2.0 empty states in it, about 0.9 eV above the valence band, and 1.0 empty states about 0.3 eV above the valence band.", "A learned potential (PET-OMat) gave DFT its first guess, and found no other low minimum by pushing the atoms around this vacancy. From the undistorted crystal, DFT reached the same energy. Seven further starting structures for DFT had a new bond between two of the vacancy's anions, or one anion moved into the empty site. Those gave no clearly lower form. Also relaxed: the same site from a starting structure with an anion in the empty site, 0.29 eV higher (its largest move is As's 1.04 Å and its shortest new contact is As–As at 2.66 Å); the same site from a starting structure with bonded anions, 0.32 eV higher (its largest move is As's 0.74 Å and its shortest new contact is As–As at 2.69 Å); the same site from a starting structure with an anion in the empty site, 0.32 eV higher (its largest move is As's 1.67 Å, its shortest new contact is As–As at 2.49 Å and its highest filled level lies about 0.4 eV above the valence band); the same site from a starting structure with bonded anions, 0.92 eV higher."]}, "run_times": {"this_property": ["The learned potential PET-OMat, relaxations of a supercell with a vacancy (71 atoms, 1 defect position): 46 s on 16 vCPUs (AMD EPYC).", "r²SCAN+rVV10 relaxation in a fixed cell, 19 runs (3 k-points): from 33 s (71 atoms, 7 steps) to 3.5 min (71 atoms, spin-polarised, 8 steps) on 16 vCPUs, summing to 27 min.", "r²SCAN+rVV10 single point, 20 runs (71 atoms, spin-polarised): from 26 s to 89 s (both of those: 3 k-points) on 16 vCPUs, summing to 17 min.", "r²SCAN+rVV10 single point, 2 runs (18 atoms): 12 s (12 k-points) and 19 s (32 k-points) on 4 vCPUs (Intel Xeon).", "Together these used 12 vCPU-hours.", "Its runs, timed or not, include those on the perfect crystal, but not any shared ones behind its element's energy."]}}